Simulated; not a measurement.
{"formula": "CaPd2In7", "space_group": "I4/mmm", "property": "plasma frequency and Fermi velocity", "method": {"name": "r²SCAN", "program": "The DFT code and BoltzTraP2 26.3.1", "known_error": "In our tests on 28 metals, its plasma frequencies missed the measured ones by 13% in the median and were mostly too high, most of all in the magnets Fe and FeSn, at 1.7 and 2.6 times the measured."}, "notes": ["BoltzTraP2 interpolated the bands from 1470 irreducible k-points. The sums over the Fermi surface are at 300 K, without spin–orbit coupling. The plasma frequency is Drude's, unscreened. All electrons are taken to have one mean free path λ, which isn't calculated. Correlations that make electrons heavier are left out."], "structure": {"cell": {"a": 4.623, "c": 21.679}, "sites": [["Ca", "2a", 0, 0, 0], ["Pd", "4e", 0, 0, 0.1743], ["In", "2b", 0, 0, 0.5], ["In", "4d", 0, 0.5, 0.25], ["In", "8g", 0, 0.5, 0.1063]], "relaxed_in": "r²SCAN", "starting_structure": "a calculated one, made by putting other elements into a structure from the Materials Project or the Crystallography Open Database and relaxing it with the learned potential PET-OMat"}, "values": {"plasma_frequency_eV": 5.64, "rms_fermi_velocity_1e5_m_per_s": 9.52, "resistivity_times_mean_free_path_1e-16_ohm_m2": 15.3, "lowest_plasma_frequency_eV": 4.97, "highest_plasma_frequency_eV": 5.95, "resistivity_times_mean_free_path_along_best_axis_1e-16_ohm_m2": 13.8, "resistivity_times_mean_free_path_along_worst_axis_1e-16_ohm_m2": 19.4}, "ground_state": {"method": "r²SCAN", "program": "dft", "energy_above_hull_meV_per_atom": 15, "magnetic_order": "none"}, "notes_on_the_results": {"notes": ["The plasma frequency is 5.95 eV in the ab plane and 4.97 along c, with a root mean square of 5.64. On their own k-mesh, these sums have 0.31 states per eV and atom at the Fermi level.", "The resistivity times λ is 13.8 × 10⁻¹⁶ Ω m² in the ab plane and 19.4 along c, with a harmonic mean of 15.3."]}, "run_times": {"this_property": ["r²SCAN single point with band energies (10 atoms, 243 k-points, bands at 46 k-points): 22 s on 4 vCPUs (AMD EPYC).", "r²SCAN single point with band energies, 8 runs (10 atoms, 243 k-points): from 12 s (bands at 108 k-points) to 39 s (bands at 1,470 k-points) on 16 vCPUs (AMD EPYC), summing to 2.4 min.", "BoltzTraP2, band interpolation and Boltzmann transport, 5 runs (10 atoms): from 10 s (8 bands, 46 irreducible k-points) to 33 s (8 bands, 1,470 irreducible k-points) on 4 vCPUs (AMD EPYC), summing to 84 s.", "Together these used 46 vCPU-minutes."]}}